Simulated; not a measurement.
{"material": "amorphous Hf₈₁Ti₁₉ oxide", "family": "amorphous high-κ oxides", "design": {"base": "Hf", "second": "Ti", "second_percent": 19, "third": null, "third_percent": 0, "fourth": null, "fourth_percent": 0, "nitrogen": 0}, "nominal_atomic_percent": {"Hf": 27.0, "O": 66.67, "Ti": 6.33}, "method": "One cell of this glass, which learned potentials quenched from the melt and DFT then relaxed. One cell's values scatter about the glass's. Springs kept the hot anions from pairing. So fast a quench leaves more disorder than a real glass has, and the composition may really crystallise or unmix. VASP then calculated the cells in r²SCAN+rVV10 at one k-point, without spin. A cell counts as relaxed if no force is over 0.15 eV/Å. A learned potential proposes how the ions follow a strain or a field, and directions in which it slides are pinned. That can leave one cell's modulus a fifth too high. The moduli are Voigt's averages, an upper bound. Neighbours are counted within 1.32 times the cation's usual distance to its three nearest anions, and their means are over the cations. The mean bond length averages each kind of bond's median. The formation energy is from the elements' crystals and molecules, whose runs had their own cutoff and k-meshes, with no correction. The electrons' responses are plain r²SCAN's. The spectrum is of independent electrons on a finer mesh, with the empty bands raised by HSE06's shift. Tauc's line is fitted where α is 30,000 to 200,000 per cm, and no gap is given where it ends well below the cells' lowest transitions. The index is at 633 nm, from ε∞ in a finite field, with that spectrum's dispersion.", "check_against_measurements": {"summary": "Against measurements on dense films and bulk glasses of oxides and oxynitrides, this method's mean error, and its root-mean-square error in a change, were: density 1% low and 5% (45 cases); Young's modulus 18% low and 21% (29 cases); index 1% high and 3% (34 cases); dielectric constant κ 3% low and 37% (76 cases); Tauc gap 13% low and 23% (31 cases, and 1 with no value). Over amorphous materials of all sorts, they were 1% high and 2% for 50 bond lengths, and 1% high and 13% for 53 coordination numbers. No formation energy or thermal conductivity was compared.", "properties": {"density": {"bar": "met", "least_change_taken_as_resolved": "12%"}, "Young's modulus": {"bar": "missed, with an error in a change of 21% (23% among films), against a bar of 11% and 64% for predicting no change", "least_change_taken_as_resolved": "26%"}, "refractive index": {"bar": "missed, with an error in a change of 4.1% among films, against a bar of 3.5% and 19% for predicting no change", "least_change_taken_as_resolved": "7%"}, "dielectric constant κ": {"bar": "missed, with an error in a change of 37% (45% among films), against a bar of 15% and 90% for predicting no change", "least_change_taken_as_resolved": "57%"}, "Tauc gap": {"bar": "missed, with an error in a change of 23%, against a bar of 9% and 39% for predicting no change", "least_change_taken_as_resolved": "26%"}, "mean bond length": {"bar": "missed, with an error in a change of 2.7% among films, against a bar of 2% and 22% for predicting no change", "least_change_taken_as_resolved": "4%"}, "mean coordination number": {"bar": "missed, with an error in a change of 13% (15% among films), against a bar of 10% and 69% for predicting no change", "least_change_taken_as_resolved": "17%"}}}, "atoms_in_the_cell": {"Hf": 27, "O": 68, "Ti": 7}, "density_g_per_cm3": 8.122, "youngs_modulus_gpa": 144.69, "mean_coordination": 6.088, "mean_bond_length_angstrom": 2.068, "formation_energy_ev_per_atom": -3.618, "bulk_modulus_gpa": 134.53, "shear_modulus_gpa": 54.776, "failures": [], "structure_from_the_learned_potential": {"cubic_cell_side_angstrom": 10.88, "positions_angstrom": {"Hf": [[10.455, 8.732, 4.945], [10.006, 6.217, 1.193], [4.988, 7.713, 5.176], [10.775, 1.532, 0.019], [7.059, 10.535, 7.557], [1.958, 6.063, 3.497], [5.427, 10.734, 4.855], [4.08, 2.944, 3.585], [9.654, 4.706, 8.538], [7.794, 3.38, 6.155], [6.482, 0.642, 1.907], [3.734, 6.57, 0.476], [8.856, 3.243, 1.601], [1.26, 7.682, 8.245], [5.386, 3.889, 0.675], [5.75, 5.455, 8.345], [4.465, 2.569, 7.341], [8.744, 0.706, 4.464], [10.192, 10.525, 7.883], [1.162, 0.43, 2.985], [4.215, 8.874, 9.351], [1.956, 3.678, 1.049], [0.649, 2.583, 5.443], [1.152, 9.238, 0.227], [2.395, 10.289, 6.262], [7.091, 5.583, 2.671], [8.983, 9.075, 1.648]], "O": [[3.151, 7.323, 2.303], [0.041, 8.062, 1.38], [0.012, 2.898, 1.554], [8.926, 2.182, 10.709], [9.458, 2.402, 5.673], [8.863, 7.592, 5.41], [2.919, 8.94, 7.759], [7.52, 4.693, 4.579], [8.708, 5.145, 6.692], [2.833, 10.246, 10.194], [3.416, 4.682, 10.86], [1.848, 1.317, 0.96], [6.06, 1.408, 8.365], [5.678, 3.871, 2.773], [5.84, 9.701, 8.853], [9.237, 4.949, 2.588], [0.544, 7.236, 4.13], [7.668, 6.183, 8.868], [2.367, 2.94, 6.851], [0.111, 3.489, 7.634], [7.006, 1.177, 5.828], [9.709, 9.859, 3.411], [1.842, 6.121, 7.236], [1.05, 5.523, 1.603], [8.359, 7.25, 2.235], [3.463, 6.296, 5.027], [4.075, 0.742, 6.331], [10.596, 1.46, 3.861], [4.59, 8.452, 0.456], [6.205, 9.31, 6.079], [2.226, 9.801, 1.973], [3.92, 4.619, 7.801], [8.554, 0.675, 8.546], [8.517, 9.087, 8.055], [6.403, 2.003, 0.365], [1.266, 10.081, 4.565], [0.564, 9.0, 6.787], [7.577, 10.213, 0.961], [4.632, 0.0, 1.095], [8.952, 7.821, 10.79], [0.109, 9.194, 9.325], [1.377, 4.471, 4.986], [6.425, 6.898, 4.11], [7.155, 10.597, 3.678], [5.994, 3.848, 9.594], [8.029, 1.901, 2.77], [5.443, 5.93, 1.262], [6.049, 6.649, 6.631], [4.643, 6.859, 9.346], [7.404, 4.436, 0.956], [3.748, 9.352, 5.178], [4.201, 3.526, 5.416], [9.821, 4.995, 10.531], [2.137, 7.615, 10.167], [3.859, 2.56, 1.179], [8.261, 3.275, 8.319], [2.213, 1.805, 3.98], [9.354, 10.415, 5.999], [10.615, 10.636, 0.988], [1.102, 3.164, 10.062], [0.944, 0.906, 6.748], [0.472, 0.887, 9.109], [10.316, 6.704, 8.423], [5.168, 9.123, 3.33], [5.003, 1.168, 3.393], [3.329, 1.89, 9.126], [2.866, 4.331, 2.769], [6.087, 3.803, 7.034]], "Ti": [[2.801, 4.905, 6.308], [7.669, 6.326, 5.611], [8.782, 7.597, 9.055], [1.444, 2.378, 8.42], [3.984, 9.181, 2.016], [7.271, 2.216, 9.48], [3.459, 1.015, 0.018]]}}, "structure_relaxed_by_dft": {"cubic_cell_side_angstrom": 10.847, "positions_angstrom": {"Hf": [[10.427, 8.722, 4.935], [9.969, 6.207, 1.195], [4.967, 7.69, 5.163], [10.75, 1.541, 0.001], [7.051, 10.499, 7.513], [1.936, 6.028, 3.505], [5.413, 10.693, 4.824], [4.061, 2.921, 3.571], [9.635, 4.696, 8.509], [7.766, 3.357, 6.131], [6.473, 0.63, 1.887], [3.696, 6.535, 0.478], [8.83, 3.24, 1.599], [1.25, 7.667, 8.23], [5.368, 3.882, 0.668], [5.727, 5.439, 8.324], [4.46, 2.551, 7.32], [8.716, 0.71, 4.437], [10.172, 10.492, 7.855], [1.113, 0.416, 2.957], [4.202, 8.845, 9.337], [1.944, 3.664, 1.048], [0.647, 2.574, 5.412], [1.149, 9.216, 0.235], [2.397, 10.263, 6.239], [7.058, 5.565, 2.678], [8.948, 9.054, 1.653]], "O": [[3.14, 7.306, 2.324], [0.033, 8.051, 1.389], [0.008, 2.901, 1.541], [8.902, 2.192, 10.673], [9.432, 2.388, 5.671], [8.825, 7.591, 5.408], [2.922, 8.907, 7.734], [7.505, 4.67, 4.569], [8.69, 5.128, 6.666], [2.823, 10.221, 10.173], [3.415, 4.65, 10.813], [1.837, 1.321, 0.961], [6.058, 1.403, 8.307], [5.658, 3.858, 2.767], [5.82, 9.673, 8.812], [9.214, 4.938, 2.591], [0.508, 7.211, 4.103], [7.649, 6.14, 8.841], [2.36, 2.922, 6.815], [0.118, 3.474, 7.595], [6.986, 1.164, 5.788], [9.721, 9.864, 3.393], [1.824, 6.092, 7.24], [1.06, 5.525, 1.58], [8.317, 7.24, 2.242], [3.431, 6.282, 5.025], [4.064, 0.734, 6.298], [10.544, 1.492, 3.829], [4.557, 8.419, 0.474], [6.184, 9.273, 6.058], [2.221, 9.78, 1.977], [3.896, 4.596, 7.783], [8.536, 0.679, 8.529], [8.496, 9.065, 8.045], [6.382, 1.996, 0.353], [1.257, 10.058, 4.558], [0.558, 8.978, 6.772], [7.59, 10.215, 0.9], [4.628, 10.84, 1.088], [8.944, 7.787, 10.771], [0.114, 9.174, 9.309], [1.359, 4.467, 4.965], [6.397, 6.865, 4.109], [7.154, 10.528, 3.635], [5.985, 3.833, 9.562], [7.989, 1.895, 2.767], [5.411, 5.911, 1.264], [6.015, 6.627, 6.621], [4.623, 6.832, 9.337], [7.384, 4.438, 0.952], [3.725, 9.322, 5.128], [4.192, 3.509, 5.402], [9.795, 4.97, 10.505], [2.132, 7.599, 10.141], [3.843, 2.549, 1.199], [8.244, 3.268, 8.285], [2.196, 1.794, 3.953], [9.303, 10.385, 5.987], [10.597, 10.626, 0.997], [1.102, 3.155, 10.022], [0.939, 0.901, 6.713], [0.474, 0.879, 9.072], [10.279, 6.689, 8.399], [5.184, 9.074, 3.331], [4.998, 1.152, 3.368], [3.333, 1.886, 9.089], [2.854, 4.32, 2.762], [6.069, 3.801, 7.014]], "Ti": [[2.793, 4.891, 6.299], [7.652, 6.309, 5.614], [8.744, 7.569, 9.035], [1.449, 2.369, 8.377], [3.956, 9.111, 2.049], [7.269, 2.196, 9.446], [3.472, 1.008, 0.033]]}}, "run_times": ["melt and quench on the learned potential PET-MAD-S 1.6 (with VASP's single points, to correct its pressure), 6 runs (99 to 102 atoms): 4,726 to 9,764 s each on 4 vCPUs (AMD EPYC, Intel Xeon).", "r²SCAN+rVV10 relaxation in VASP, 6 runs (99 to 102 atoms): 423 to 1,120 s each on 16 vCPUs (AMD EPYC, Intel Xeon).", "r²SCAN response to a field in VASP, 4 runs (99 to 102 atoms): 1,260 to 2,287 s each on 16 vCPUs (AMD EPYC).", "r²SCAN+rVV10 force constants in VASP, 4 runs (99 to 102 atoms): 701 to 1,479 s each on 16 vCPUs (AMD EPYC, Intel Xeon).", "r²SCAN+rVV10 elastic constants in VASP, 6 runs (99 to 102 atoms): 1,144 to 3,118 s each on 16 vCPUs (AMD EPYC, Intel Xeon).", "HSE06 levels in VASP, 4 runs (99 to 102 atoms): 203 to 546 s each on 16 vCPUs (AMD EPYC, Intel Xeon).", "r²SCAN optical spectrum in VASP, 4 runs (99 to 102 atoms): 660 to 1,753 s each on 16 vCPUs (AMD EPYC, Intel Xeon)."]}